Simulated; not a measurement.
{"material": "amorphous Hf₅₃Ta₂₅Si₂₂ oxide", "family": "amorphous high-κ oxides", "design": {"base": "Hf", "second": "Si", "second_percent": 22, "third": "Ta", "third_percent": 25, "fourth": null, "fourth_percent": 0, "nitrogen": 0}, "nominal_atomic_percent": {"Hf": 16.96, "O": 68.0, "Si": 7.04, "Ta": 8.0}, "method": "One cell of this glass, which learned potentials quenched from the melt and DFT then relaxed. One cell's values scatter about the glass's. Springs kept the hot anions from pairing. So fast a quench leaves more disorder than a real glass has, and the composition may really crystallise or unmix. VASP then calculated the cells in r²SCAN+rVV10 at one k-point, without spin. A learned potential proposes how the ions follow a strain or a field, and directions in which it slides are pinned. That can leave one cell's modulus a fifth too high. The moduli are Voigt's averages, an upper bound. Neighbours are counted within 1.32 times the cation's usual distance to its three nearest anions, and their means are over the cations. The mean bond length averages each kind of bond's median. The formation energy is from the elements' crystals and molecules, with no correction. The electrons' responses are plain r²SCAN's. The spectrum is of independent electrons on a finer mesh, with the empty bands raised by HSE06's shift. Tauc's line is fitted where α is 30,000 to 200,000 per cm, and no gap is given where it ends well below the cells' lowest transitions. The index is at 633 nm, from ε∞ in a finite field, with that spectrum's dispersion.", "check_against_measurements": {"summary": "Against measurements on dense films and bulk glasses of oxides and oxynitrides, this method's mean error, and its root-mean-square error in a change, were: density 1% low and 5% (45 cases); Young's modulus 18% low and 21% (29 cases); index 1% high and 3% (34 cases); dielectric constant κ 3% low and 37% (76 cases); Tauc gap 13% low and 23% (31 cases, and 1 with no value). Over amorphous materials of all sorts, they were 1% high and 2% for 50 bond lengths, and 1% high and 13% for 53 coordination numbers. No formation energy or thermal conductivity was compared.", "properties": {"density": {"bar": "met", "least_change_taken_as_resolved": "12%"}, "Young's modulus": {"bar": "missed, with an error in a change of 21% (23% among films), against a bar of 11% and 64% for predicting no change", "least_change_taken_as_resolved": "26%"}, "refractive index": {"bar": "missed, with an error in a change of 4.1% among films, against a bar of 3.5% and 19% for predicting no change", "least_change_taken_as_resolved": "7%"}, "dielectric constant κ": {"bar": "missed, with an error in a change of 37% (45% among films), against a bar of 15% and 90% for predicting no change", "least_change_taken_as_resolved": "57%"}, "Tauc gap": {"bar": "missed, with an error in a change of 23%, against a bar of 9% and 39% for predicting no change", "least_change_taken_as_resolved": "26%"}, "mean bond length": {"bar": "missed, with an error in a change of 2.7% among films, against a bar of 2% and 22% for predicting no change", "least_change_taken_as_resolved": "4%"}, "mean coordination number": {"bar": "missed, with an error in a change of 13% (15% among films), against a bar of 10% and 69% for predicting no change", "least_change_taken_as_resolved": "17%"}}}, "atoms_in_the_cell": {"Hf": 17, "O": 68, "Si": 7, "Ta": 8}, "density_g_per_cm3": 7.166, "youngs_modulus_gpa": 113.94, "mean_coordination": 5.594, "mean_bond_length_angstrom": 1.997, "formation_energy_ev_per_atom": -3.329, "static_dielectric_constant": 12.845, "refractive_index": 1.938, "tauc_gap_ev": 5.179, "bulk_modulus_gpa": 72.52, "shear_modulus_gpa": 46.013, "electronic_dielectric_constant": 3.647, "hse06_gap_between_levels_at_gamma_ev": 4.814, "failures": [], "structure_from_the_learned_potential": {"cubic_cell_side_angstrom": 11.092, "positions_angstrom": {"Hf": [[7.982, 6.32, 0.791], [2.248, 10.501, 6.309], [9.395, 0.317, 3.012], [8.203, 6.367, 7.182], [5.634, 1.266, 11.042], [8.833, 5.321, 4.115], [3.52, 1.19, 4.069], [0.607, 3.287, 3.709], [11.042, 3.865, 7.03], [2.911, 3.257, 7.045], [6.041, 3.694, 8.367], [5.273, 8.106, 5.981], [5.431, 0.744, 7.052], [4.155, 9.44, 8.893], [3.591, 10.129, 1.26], [10.69, 1.371, 8.742], [1.904, 2.03, 0.789]], "O": [[6.34, 5.852, 10.784], [0.155, 3.107, 1.219], [4.352, 4.766, 8.783], [2.393, 10.781, 4.325], [0.631, 0.946, 10.556], [1.698, 4.664, 8.101], [5.534, 0.853, 4.905], [6.833, 2.422, 6.88], [9.869, 9.8, 4.176], [9.932, 5.409, 7.826], [9.797, 8.974, 6.972], [0.599, 0.009, 7.357], [3.232, 1.331, 6.108], [5.128, 0.136, 9.044], [7.382, 10.979, 3.026], [7.714, 3.415, 3.741], [3.429, 7.422, 5.235], [1.157, 2.319, 7.825], [8.829, 1.947, 1.744], [4.538, 2.406, 7.88], [4.151, 5.855, 2.561], [0.452, 9.487, 10.314], [1.689, 10.925, 1.355], [3.611, 8.288, 1.87], [5.523, 8.338, 10.066], [5.862, 9.336, 4.542], [9.144, 1.892, 10.134], [5.694, 6.361, 5.072], [3.768, 1.24, 0.489], [9.307, 6.879, 5.354], [5.73, 10.385, 0.567], [7.153, 8.172, 6.964], [2.363, 3.432, 10.539], [6.186, 2.23, 1.664], [7.931, 6.273, 2.75], [3.692, 6.46, 10.982], [10.991, 3.409, 9.598], [9.77, 10.569, 8.796], [4.556, 7.559, 7.989], [4.311, 10.033, 6.764], [10.709, 5.126, 3.024], [10.91, 1.558, 3.55], [0.328, 7.513, 3.735], [8.075, 4.125, 1.24], [9.144, 4.973, 10.408], [2.248, 9.469, 8.173], [3.911, 4.267, 5.609], [6.683, 5.615, 8.233], [9.579, 2.453, 7.285], [7.556, 9.835, 9.882], [7.905, 4.748, 5.907], [7.255, 8.182, 0.939], [6.418, 2.706, 9.956], [2.402, 2.419, 2.834], [0.788, 5.655, 10.345], [8.664, 1.159, 4.901], [10.195, 10.634, 1.314], [4.659, 11.056, 2.86], [1.937, 5.323, 3.978], [3.212, 9.654, 10.553], [1.033, 8.897, 6.002], [7.198, 10.798, 7.272], [0.322, 7.503, 8.518], [8.718, 7.538, 8.87], [9.748, 7.231, 0.253], [1.709, 6.478, 1.681], [10.068, 3.765, 5.116], [1.383, 3.369, 5.586]], "Si": [[6.596, 9.157, 10.995], [1.316, 4.3, 9.679], [0.917, 6.185, 3.058], [3.316, 6.754, 1.455], [7.554, 2.882, 2.186], [0.376, 10.632, 0.362], [6.022, 10.756, 3.81]], "Ta": [[0.319, 9.351, 8.374], [8.349, 2.704, 5.723], [10.525, 8.444, 5.15], [5.021, 6.363, 9.586], [8.211, 9.496, 8.118], [9.611, 3.244, 0.163], [10.252, 6.501, 9.731], [3.951, 5.821, 4.487]]}}, "structure_relaxed_by_dft": {"cubic_cell_side_angstrom": 11.014, "positions_angstrom": {"Hf": [[7.892, 6.25, 0.79], [2.215, 10.524, 6.251], [9.346, 0.314, 2.97], [8.137, 6.355, 7.127], [5.582, 1.222, 10.935], [8.745, 5.278, 4.092], [3.554, 1.286, 4.062], [0.624, 3.299, 3.714], [10.987, 3.875, 7.015], [2.947, 3.302, 7.074], [6.041, 3.657, 8.319], [5.19, 8.039, 5.911], [5.382, 0.741, 7.004], [4.105, 9.37, 8.837], [3.553, 10.035, 1.293], [10.64, 1.363, 8.67], [1.885, 2.006, 0.803]], "O": [[6.257, 5.768, 10.688], [0.138, 3.108, 1.185], [4.28, 4.72, 8.584], [2.394, 10.795, 4.279], [0.63, 0.924, 10.477], [1.67, 4.698, 8.057], [5.547, 0.866, 4.879], [6.802, 2.392, 6.863], [9.838, 9.737, 4.136], [9.852, 5.405, 7.789], [9.69, 8.902, 6.915], [0.506, 0.055, 7.217], [3.265, 1.356, 6.104], [5.09, 0.126, 9.013], [7.345, 10.895, 2.977], [7.651, 3.366, 3.735], [3.389, 7.276, 5.169], [1.244, 2.312, 7.819], [8.748, 1.927, 1.713], [4.533, 2.372, 7.897], [4.15, 5.72, 2.471], [0.45, 9.371, 10.23], [1.655, 10.828, 1.364], [3.645, 8.187, 1.899], [5.541, 8.251, 9.923], [5.802, 9.261, 4.482], [9.071, 1.853, 10.035], [5.692, 6.293, 5.008], [3.717, 1.197, 0.456], [9.235, 6.838, 5.308], [5.651, 10.279, 0.592], [7.053, 8.127, 6.936], [2.361, 3.409, 10.475], [6.091, 2.197, 1.675], [7.811, 6.212, 2.746], [3.637, 6.407, 10.852], [10.905, 3.403, 9.495], [9.716, 10.479, 8.751], [4.45, 7.508, 7.894], [4.28, 9.954, 6.696], [10.612, 5.11, 3.001], [10.848, 1.563, 3.497], [0.381, 7.477, 3.721], [7.985, 4.093, 1.234], [9.043, 4.955, 10.326], [2.222, 9.596, 8.152], [3.953, 4.098, 5.462], [6.609, 5.605, 8.168], [9.539, 2.443, 7.248], [7.514, 9.838, 9.873], [7.837, 4.71, 5.896], [7.172, 8.099, 0.956], [6.409, 2.703, 9.925], [2.399, 2.449, 2.815], [0.774, 5.628, 10.319], [8.627, 1.119, 4.87], [10.092, 10.525, 1.278], [4.621, 0.009, 2.845], [1.938, 5.246, 3.906], [3.195, 9.471, 10.525], [1.044, 8.835, 6.038], [7.14, 10.744, 7.238], [0.333, 7.445, 8.438], [8.626, 7.509, 8.849], [9.674, 7.179, 0.312], [1.702, 6.444, 1.643], [9.998, 3.744, 5.096], [1.401, 3.384, 5.59]], "Si": [[6.545, 9.085, 10.929], [1.311, 4.286, 9.635], [0.915, 6.143, 3.015], [3.312, 6.681, 1.416], [7.465, 2.846, 2.175], [0.366, 10.522, 0.346], [5.985, 10.689, 3.768]], "Ta": [[0.313, 9.29, 8.271], [8.311, 2.666, 5.692], [10.47, 8.386, 5.125], [4.965, 6.308, 9.462], [8.134, 9.443, 8.1], [9.516, 3.212, 0.151], [10.182, 6.481, 9.693], [3.977, 5.695, 4.401]]}}, "run_times": ["melt and quench on the learned potential PET-MAD-S 1.6, 6 runs (100 atoms): 3,457 to 8,215 s each on 4 vCPUs (AMD EPYC, Intel Xeon).", "r²SCAN+rVV10 relaxation in VASP, 6 runs (100 atoms): 339 to 1,239 s each on 16 vCPUs (AMD EPYC, Intel Xeon).", "r²SCAN response to a field in VASP, 4 runs (100 atoms): 1,122 to 2,205 s each on 16 vCPUs (AMD EPYC, Intel Xeon).", "r²SCAN+rVV10 force constants in VASP, 4 runs (100 atoms): 500 to 750 s each on 16 vCPUs (AMD EPYC, Intel Xeon).", "r²SCAN+rVV10 elastic constants in VASP, 6 runs (100 atoms): 947 to 1,450 s each on 16 vCPUs (AMD EPYC, Intel Xeon).", "HSE06 levels in VASP, 4 runs (100 atoms): 115 to 395 s each on 16 vCPUs (AMD EPYC, Intel Xeon).", "r²SCAN optical spectrum in VASP, 4 runs (100 atoms): 508 to 779 s each on 16 vCPUs (AMD EPYC)."]}